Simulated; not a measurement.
{"formula": "Sc2Ag4In", "space_group": "R-3m", "property": "Bader charges", "method": {"name": "r²SCAN, with Bader's analysis of the density", "program": "our DFT code", "known_error": "In our tests on over 100 crystals, our DFT code's and VASP's mean charges of an element differed by 0.01 e in the median, and by about 0.3 e at most, in perchlorates, where our DFT code's match a calculation with all the electrons."}, "notes": ["Sites are numbered by element in the order of the structure's list, and are given only where an element's atoms differ by 0.05 e or more.", "A Bader charge is not an oxidation state: in a salt it's usually smaller, and in an alloy it also counts how the atoms share the space.", "Our own script averages the atoms' charges, and gives any maximum of the density on a bond between two like atoms of a non-metal or metalloid to those atoms.", "Electrons between the atoms, as in an electride, count as an atom's unless the density has a maximum there."], "structure": {"cell": {"a": 4.785, "c": 20.387}, "sites": [["Sc", "6c", 0, 0, 0.279], ["Ag", "6c", 0, 0, 0.14], ["Ag", "6c", 0, 0, 0.4309], ["In", "3a", 0, 0, 0]], "relaxed_in": "r²SCAN", "starting_structure": "a calculated one from the Alexandria database"}, "values": {"mean_charges_e": {"Sc": 1.52, "Ag": -0.52, "In": -0.93}, "charges_of_unlike_sites_e": {"Ag1": -0.4, "Ag2": -0.65}, "mean_basin_volumes_Å3": {"Sc": 11.9, "Ag": 21.1, "In": 26.5}}, "ground_state": {"method": "r²SCAN", "program": "our DFT code", "energy_above_hull_meV_per_atom": 77, "magnetic_order": "none"}, "run_times": {"this_property": ["Our DFT code, r²SCAN single point with Bader charges (7 atoms, 864 k-points): 33 s on 4 vCPUs (Intel Xeon)."]}}